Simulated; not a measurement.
{"formula": "Mn3GeO4", "space_group": "Pmn2_1", "property": "band gap", "method": {"name": "HSE06, without phonons or spin–orbit coupling", "program": "dft", "known_error": "In our tests on 44 magnetic insulators of 3d metals, HSE06 missed the measured gap, mostly an edge of absorption, by 0.7 eV on average, and was usually too wide."}, "notes": ["Whether the gap is direct is judged in the zone of the magnetic cell, which is twice as large as the crystal's primitive cell and folds its bands.", "Excitations within a partly filled d shell can absorb light far below this gap.", "The remaining notes are on the crystal's structure and ground state.", "A non-collinear magnetic order, of which none was calculated, may be lower.", "r²SCAN+U can choose the wrong magnetic order, or give one to a crystal that really has none."], "caution": "The crystal's structure or ground state is in some doubt; see the notes after the results.", "structure": {"cell": {"a": 6.471, "b": 5.523, "c": 6.186}, "sites": [["Mn", "2a", 0, 0.1713, 0], ["Mn", "4b", 0.2373, 0.34, 0.4937], ["Ge", "2a", 0, 0.8338, 0.5265], ["O", "2a", 0, 0.1529, 0.6556], ["O", "2a", 0, 0.8241, 0.0289], ["O", "4b", 0.2399, 0.6749, 0.6531]], "relaxed_in": "r²SCAN+U (U = 1.7 eV on Mn)", "starting_structure": "a calculated one from the Alexandria database"}, "values": {"band_gap_eV": 2.59, "gap_type": "indirect", "least_direct_gap_eV": 2.67, "sizes_of_the_largest_moments_within_atomic_spheres_μB": {"Mn": 3.88}}, "ground_state": {"method": "r²SCAN+U", "program": "dft", "energy_above_hull_meV_per_atom": 177, "band_gap_eV": 1.92, "magnetic_order": "antiferromagnetic"}, "notes_on_the_results": {"notes": ["The remaining notes are on the crystal's structure and ground state.", "In its magnetic order, a distortion shifts atoms by up to 0.05 Å, which is averaged out in the structure that is given."]}, "run_times": {"this_property": ["HSE06 single point with band energies (32 atoms, 18 k-points, bands at 6 k-points, spin-polarised): 2.8 min on 16 vCPUs (AMD EPYC)."]}}